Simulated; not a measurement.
{"formula": "FeRh2Pt", "space_group": "I-4m2", "property": "plasma frequency and Fermi velocity", "method": {"name": "r²SCAN", "program": "The DFT code and BoltzTraP2 26.3.1", "known_error": "In our tests on 28 metals, its plasma frequencies missed the measured ones by 13% in the median and were mostly too high, most of all in the magnets Fe and FeSn, at 1.7 and 2.6 times the measured."}, "notes": ["BoltzTraP2 interpolated the bands from 2041 irreducible k-points. The sums over the Fermi surface are at 300 K, without spin–orbit coupling. The plasma frequency is Drude's, unscreened. All electrons are taken to have one mean free path λ, which isn't calculated. Correlations that make electrons heavier are left out.", "These are the figures of the magnetic order that is given, and can change much with that order.", "The remaining notes are on the crystal's structure and ground state.", "r²SCAN puts the magnetic metals Cr, Fe and Co too low in energy beside many of their compounds, so one that has been made can seem unstable, most of all where that element is among its competing phases.", "r²SCAN can give a metal moments that are too large, or that the real one lacks, and can choose the wrong order."], "structure": {"cell": {"a": 3.816, "c": 7.627}, "sites": [["Fe", "2a", 0, 0, 0], ["Rh", "2b", 0, 0, 0.5], ["Rh", "2c", 0, 0.5, 0.25], ["Pt", "2d", 0, 0.5, 0.75]], "relaxed_in": "r²SCAN", "starting_structure": "a calculated one from the Alexandria database"}, "values": {"plasma_frequency_eV": 4.53, "rms_fermi_velocity_1e5_m_per_s": 3.33, "resistivity_times_mean_free_path_1e-16_ohm_m2": 9.55, "lowest_plasma_frequency_eV": 4.29, "highest_plasma_frequency_eV": 4.64, "resistivity_times_mean_free_path_along_best_axis_1e-16_ohm_m2": 9.34, "resistivity_times_mean_free_path_along_worst_axis_1e-16_ohm_m2": 9.98, "spin_polarisation_of_current_percent": 5}, "ground_state": {"method": "r²SCAN", "program": "dft", "energy_above_hull_meV_per_atom": 40, "magnetic_order": "ferromagnetic"}, "notes_on_the_results": {"notes": ["The plasma frequency is 4.64 eV in the ab plane and 4.29 along c, with a root mean square of 4.53.", "The resistivity times λ is 9.34 × 10⁻¹⁶ Ω m² in the ab plane and 9.98 along c, with a harmonic mean of 9.55.", "The mean plasma frequency is 3.28 eV for the majority spin and 3.11 eV for the minority spin, which add in squares. In these sums the two spins have 0.62 and 0.36 states per eV and atom, with root-mean-square velocities of 3.05 and 3.78 × 10⁵ m/s. With one relaxation time, the current's spin polarisation is 5%, in favour of the majority spin.", "The remaining notes are on the crystal's structure and ground state.", "The crystal lies 40 meV per atom above another structure of this formula, one from OQMD in space group P4/mmm."]}, "run_times": {"this_property": ["r²SCAN single point with band energies, 10 runs (4 atoms, 3,888 k-points, spin-polarised): from 15 s (bands at 425 k-points) to 24 s (bands at 320 k-points) on 16 vCPUs (AMD EPYC), summing to 3.2 min.", "BoltzTraP2, band interpolation and Boltzmann transport, 4 runs (4 atoms): from 14 s (11 bands, 163 irreducible k-points) to 50 s (12 bands, 2,041 irreducible k-points) on 4 vCPUs (AMD EPYC), summing to 1.7 min.", "Together these used 58 vCPU-minutes."]}}